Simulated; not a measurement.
{"formula": "Rb4Mg3Cl10", "space_group": "I4/mmm", "property": "spin–orbit splittings at the band edges", "method": {"name": "r²SCAN with spin–orbit coupling", "program": "dft", "known_error": "In our tests on 11 semiconductors with no atom heavier than tellurium, r²SCAN's split-off energies were typically 5% under the measured ones (in Carrier and Wei, arXiv:cond-mat/0403409), while its gaps are usually too narrow, and its spin splittings have had only one test against measurement (Sakano et al., arXiv:1205.3005)."}, "notes": ["The bands, and so the gap, were made self-consistent with spin–orbit coupling, with no atom moved.", "The crystal has an inversion, which with time reversal keeps every level twofold, so no band's spins are split.", "Coordinates of k are in the reciprocal axes of the conventional cell.", "The remaining notes are on the crystal's structure and ground state.", "The gap of a halide in r²SCAN+rVV10 is typically 25 to 35% too narrow, by our tests."], "values": {"r²SCAN_gap_without_the_coupling_eV": 5.44, "r²SCAN_gap_with_the_coupling_eV": 5.44, "valence_top_at": "zone-boundary point k = (0.5, 0.5, 0)", "conduction_bottom_at": "Γ", "valence_spin_splitting_meV": 0, "valence_spin_splitting_coefficient_α_eV_Å": 0, "conduction_spin_splitting_meV": 0, "conduction_spin_splitting_coefficient_α_eV_Å": 0}, "structure": {"cell": {"a": 4.967, "c": 35.889}, "sites": [["Rb", "4e", 0, 0, 0.2989], ["Rb", "4e", 0, 0, 0.4317], ["Mg", "2a", 0, 0, 0], ["Mg", "4e", 0, 0, 0.1399], ["Cl", "4c", 0, 0.5, 0], ["Cl", "4e", 0, 0, 0.0694], ["Cl", "4e", 0, 0, 0.2086], ["Cl", "8g", 0, 0.5, 0.1374]], "relaxed_in": "r²SCAN+rVV10", "starting_structure": "a calculated one from the Alexandria database"}, "ground_state": {"method": "r²SCAN+rVV10", "program": "dft", "energy_above_hull_meV_per_atom": 0, "magnetic_order": "none"}, "notes_on_the_results": {"notes": ["Without the coupling, the valence edge at the zone-boundary point k = (0.5, 0.5, 0) has three levels within 64 meV. With it, the second pair of levels there lies 25 meV lower than the first, and the third 84 meV lower. The closest fit to one threefold level has a split-off energy of 51 meV. That doesn't count as a value, since without the coupling another level lies only 68 meV beyond them, and may be among those pairs.", "Without the coupling, the conduction edge isn't a threefold level that lies clear of the other bands, so it gets no split-off energy."]}, "run_times": {"this_property": ["r²SCAN single point, 2 runs (17 atoms): 6 s (25 k-points) and 12 s (128 k-points) on 4 vCPUs (AMD EPYC).", "r²SCAN single point with band energies (17 atoms, 25 k-points, bands at 31 k-points): 8 s on 16 vCPUs (Intel Xeon).", "r²SCAN single point with band energies (17 atoms, 25 k-points, bands at 11 k-points): 8 s on 4 vCPUs (AMD EPYC).", "r²SCAN+SOC single point with band energies (17 atoms, 25 k-points, with a search for the band edges over many further k-points): 15 s on 16 vCPUs (Intel Xeon).", "Together these used 7.9 vCPU-minutes."]}}